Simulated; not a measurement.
{"formula": "Sc2MnIr3Si4", "space_group": "P-4m2", "property": "altermagnetism and spin splitting", "method": {"name": "r²SCAN", "program": "dft", "known_error": "Its classing of a given order agreed with a second analysis for all 137 antiferromagnets in our tests, so it is as sure as the calculated order and structure."}, "notes": ["In the calculated order, spins are opposed in half of the Mn–Mn pairs at 3.89 Å and in all at 5.50 Å. The real crystal's pattern can be another.", "The values leave out spin–orbit coupling.", "The remaining notes are on the crystal's structure and ground state.", "r²SCAN can give a metal moments that are too large, or that the real one lacks, and can choose the wrong order."], "caution": "The crystal's structure or ground state is in some doubt; see the notes after the results.", "structure": {"cell": {"a": 3.886, "c": 10.399}, "sites": [["Sc", "2g", 0, 0.5, 0.2425], ["Mn", "1a", 0, 0, 0], ["Ir", "1b", 0.5, 0.5, 0], ["Ir", "2g", 0, 0.5, 0.6335], ["Si", "1c", 0.5, 0.5, 0.5], ["Si", "1d", 0, 0, 0.5], ["Si", "2g", 0, 0.5, 0.8593]], "relaxed_in": "r²SCAN", "starting_structure": "a calculated one from the Alexandria database"}, "values": {"is_altermagnet": false, "largest_spin_moment_within_a_sphere_μB": 3.17}, "ground_state": {"method": "r²SCAN", "program": "dft", "energy_above_hull_meV_per_atom": 65, "magnetic_order": "antiferromagnetic", "kind_of_order_is_decided_in_this_method": false}, "notes_on_the_results": {"notes": ["It isn't an altermagnet, since a translation takes one spin's atoms to the other's, which makes the two spins' bands the same at every k-point. None of the orders that were searched is one.", "The remaining notes are on the crystal's structure and ground state.", "The magnetic order is undecided, since the lowest states are too close to rank with confidence.", "In its magnetic order, a distortion strains the crystal by up to 0.3%, which is averaged out in the structure that is given."]}}